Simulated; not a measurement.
{"formula": "ZrPtP", "space_group": "P-6m2", "property": "electric field gradients and quadrupole couplings", "method": {"name": "r²SCAN", "program": "dft", "known_error": "In our tests on 74 crystals, 83 quadrupole couplings of various elements lay typically 10% from the measured ones, and within 25% four times in five, though small ones can be far off."}, "notes": ["The gradients are for atoms at rest. Vzz is the tensor's principal value of largest size. A coupling is the size of eQVzz/h, for the isotope's tabulated quadrupole moment Q (Stone, IAEA, INDC(NDS)-0833, 2021).", "Spin–orbit coupling is left out, which can move the gradients at and beside Pt. In our tests it moved some heavy elements' by next to nothing, and Bi's in Bi₂Se₃ by over half."], "caution": "Some of these results are doubtful; see the notes after them.", "structure": {"cell": {"a": 4.006, "c": 3.672}, "sites": [["Zr", "1a", 0, 0, 0], ["Pt", "1d", "1/3", "2/3", 0.5], ["P", "1f", "2/3", "1/3", 0.5]], "relaxed_in": "r²SCAN", "starting_structure": "a calculated one from the Alexandria database"}, "values": {"sites": {"Zr": {"Vzz_1e21_V_per_m2": 1.14, "asymmetry": 0.0, "Vzz_axis": "along c", "isotope": "91Zr", "quadrupole_coupling_size_MHz": 4.85, "highest_NQR_line_MHz": 1.45}, "Pt": {"Vzz_1e21_V_per_m2": null}, "P": {"Vzz_1e21_V_per_m2": -2.6, "asymmetry": 0.0}}}, "ground_state": {"method": "r²SCAN", "program": "dft", "energy_above_hull_meV_per_atom": 61, "magnetic_order": "none"}, "notes_on_the_results": {"notes": ["In 10²¹ V/m², Vzz comes out as +7.84 (asymmetry 0.00) at Pt. That isn't given as a value, since it's what is left of large parts that cancel, on which our codes have disagreed.", "At P, a coarser mesh of k-points may change the gradient by up to a quarter, or by 0.04 × 10²¹ V/m² where it is small."]}, "run_times": {"this_property": ["r²SCAN single point with electric field gradients (3 atoms, 23,520 k-points): 16 s on 16 vCPUs (AMD EPYC).", "r²SCAN single point with electric field gradients (3 atoms, 8,800 k-points): 13 s on 4 vCPUs (AMD EPYC).", "Together these used 5.1 vCPU-minutes."]}}